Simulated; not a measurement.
{"formula": "Sr3CaRh", "space_group": "Ima2", "property": "Bader charges", "method": {"name": "r²SCAN, with Bader's analysis of the density", "program": "our DFT code", "known_error": "In our tests on over 100 crystals, our DFT code's and VASP's mean charges of an element differed by 0.01 e in the median, and by about 0.3 e at most, in perchlorates, where our DFT code's match a calculation with all the electrons."}, "notes": ["Sites are numbered by element in the order of the structure's list, and are given only where an element's atoms differ by 0.05 e or more.", "A Bader charge is not an oxidation state: in a salt it's usually smaller, and in an alloy it also counts how the atoms share the space.", "Our own script averages the atoms' charges, and gives any maximum of the density on a bond between two like atoms of a non-metal or metalloid to those atoms.", "Electrons between the atoms, as in an electride, count as an atom's unless the density has a maximum there."], "structure": {"cell": {"a": 9.663, "b": 8.873, "c": 9.355}, "sites": [["Sr", "4b", 0.25, 0.0584, 0], ["Sr", "8c", 0.0484, 0.6979, 0.1983], ["Ca", "4b", 0.25, 0.061, 0.4059], ["Rh", "4b", 0.25, 0.1355, 0.6963]], "relaxed_in": "r²SCAN", "starting_structure": "a calculated one from the Alexandria database"}, "values": {"mean_charges_e": {"Sr": 0.82, "Ca": 0.53, "Rh": -2.98}, "charges_of_unlike_sites_e": {"Sr1": 0.67, "Sr2": 0.89}, "mean_basin_volumes_Å3": {"Sr": 34.6, "Ca": 37.2, "Rh": 59.5}}, "ground_state": {"method": "r²SCAN", "program": "our DFT code", "energy_above_hull_meV_per_atom": 31, "magnetic_order": "none"}, "notes_on_the_results": {"notes": ["The remaining notes are on the crystal's structure and ground state.", "The crystal's relaxation began in space group C2 with 10 atoms in the primitive cell, and ended within 0.03 Å of the higher symmetry of space group Ima2."]}, "run_times": {"this_property": ["Our DFT code, r²SCAN single point with Bader charges (10 atoms, 6×6×6 k-mesh): 26 s on 16 vCPUs (Intel Xeon)."]}}